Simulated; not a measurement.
{"formula": "Hf2ON2", "space_group": "P1", "property": "point defect", "of": {"defect": "interstitial Hf"}, "method": {"name": "r²SCAN supercell at one k-point, searched from several starting structures in PBEsol, corrected for its size, and set against HSE06's band edges", "program": "VASP 6.6.1, with our DFT code for the band edges and the permittivity, and pydefect 0.10.1 for the correction"}, "notes": ["Charges from +4 to −4 were calculated, in a supercell of 80 atoms whose images lie 10.0 Å apart. There, at one mean-value k-point, away from Γ, VASP relaxed 23 defect structures with PBEsol, and then, with r²SCAN, the best at each charge that the defect held. A relaxation stops, often at its first step in the second functional, once it is predicted to gain under 4 meV more in the first or 8 meV in the second, and that gain is counted. One that runs out of steps may have up to 50 meV left. The size correction (after Kumagai and Oba) uses a static permittivity of 24 to 26 by axis.", "The remaining notes are on the crystal's structure and ground state.", "The gap in r²SCAN is typically 20 to 30% too narrow, by our tests."], "caution": "Some of these results are doubtful; see the notes after them.", "structure": {"cell": {"a": 8.684, "b": 8.703, "c": 8.708, "alpha": 109.33, "beta": 109.51, "gamma": 109.39}, "sites": [["Hf", "1a", 0, 0, 0], ["Hf", "1a", 0.0101, 0.5, 0.5016], ["Hf", "1a", 0.036, 0.2511, 0.7815], ["Hf", "1a", 0.2265, 0.4716, 0.2614], ["Hf", "1a", 0.2621, 0.2144, 0.4668], ["Hf", "1a", 0.2725, 0.7152, 0.9689], ["Hf", "1a", 0.3003, 0.0375, 0.7523], ["Hf", "1a", 0.4831, 0.7432, 0.7117], ["Hf", "1a", 0.5101, 0.001, 0.4894], ["Hf", "1a", 0.5303, 0.5073, 0.0077], ["Hf", "1a", 0.5488, 0.2533, 0.2856], ["Hf", "1a", 0.7275, 0.9585, 0.2493], ["Hf", "1a", 0.7551, 0.7825, 0.5299], ["Hf", "1a", 0.7696, 0.2968, 0.0369], ["Hf", "1a", 0.7929, 0.5306, 0.7409], ["Hf", "1a", 0.9803, 0.7546, 0.2206], ["O", "1a", 0.0552, 0.9895, 0.766], ["O", "1a", 0.0639, 0.7807, 0.0134], ["O", "1a", 0.2375, 0.7772, 0.7392], ["O", "1a", 0.2675, 0.2704, 0.7287], ["O", "1a", 0.2849, 0.238, 0.2262], ["O", "1a", 0.2885, 0.5127, 0.0482], ["O", "1a", 0.5558, 0.0291, 0.7769], ["O", "1a", 0.7884, 0.2304, 0.2672], ["N", "1a", 0.0089, 0.4627, 0.7349], ["N", "1a", 0.024, 0.5448, 0.2754], ["N", "1a", 0.2409, 0.9575, 0.475], ["N", "1a", 0.2532, 0.4657, 0.5156], ["N", "1a", 0.4645, 0.9669, 0.2257], ["N", "1a", 0.4765, 0.727, 0.45], ["N", "1a", 0.5003, 0.2602, 0.0321], ["N", "1a", 0.5177, 0.7343, 0.9622], ["N", "1a", 0.5436, 0.2743, 0.5446], ["N", "1a", 0.7433, 0.4907, 0.9544], ["N", "1a", 0.7447, 0.7663, 0.7746], ["N", "1a", 0.7518, 0.7271, 0.2706], ["N", "1a", 0.7752, 0.5336, 0.4843], ["N", "1a", 0.7886, 0.047, 0.5361], ["N", "1a", 0.9653, 0.2254, 0.984], ["N", "1a", 0.9786, 0.0157, 0.2351]], "relaxed_in": "r²SCAN", "starting_structure": "a calculated one from the Materials Project"}, "values": {"host_band_gap_eV": 3.16, "stable_charges": [4, 3, 2, 1, 0, -2, -3, -4], "further_charges_may_be_stable": true, "transition_levels": [{"charges": "+4/+3", "above_valence_band_eV": 1.66, "below_conduction_band_eV": 1.49}, {"charges": "+3/+2", "above_valence_band_eV": 1.93, "below_conduction_band_eV": 1.23}, {"charges": "+2/+1", "above_valence_band_eV": 2.62, "below_conduction_band_eV": 0.53}, {"charges": "+1/0", "above_valence_band_eV": 2.75, "below_conduction_band_eV": 0.41}, {"charges": "0/-2", "above_valence_band_eV": 3.06, "below_conduction_band_eV": 0.1}, {"charges": "-2/-3", "above_valence_band_eV": 3.1, "below_conduction_band_eV": 0.06}, {"charges": "-3/-4", "above_valence_band_eV": 3.12, "below_conduction_band_eV": 0.04}], "formation_energy_with_fermi_level_at_valence_band_top_eV": {"+4": -2.0, "+3": -0.34, "+2": 1.59, "+1": 4.22, "0": 6.97, "-1": 10.05, "-2": 13.08, "-3": 16.18, "-4": 19.3}, "formation_energy_with_fermi_level_in_mid_gap_eV": 4.31, "growth_for_these_energies": {"favours_the_defect": "most", "chemical_potentials_from_elements_at_0_K_eV": {"Hf": -2.37}, "in_equilibrium_with": ["solid Hf₃N₄ from the Materials Project", "solid Hf₇N₈ from OQMD"]}, "opposite_growth": {"chemical_potentials_from_elements_at_0_K_eV": {"Hf": -3.0}, "in_equilibrium_with": ["N₂ gas at 1000 K and 1 bar", "solid Hf₃N₄ from the Materials Project"], "adds_to_formation_energy_eV": 0.62}, "unpaired_electrons": {"+4": 0, "+3": 1, "+2": 0, "+1": 1, "0": null, "-2": 0, "-3": 1, "-4": 0}, "capture_of_a_carrier": {"charge_before": 3, "captures": "hole", "zero_phonon_line_eV": 1.66, "relaxation_energy_eV": 0.6, "mean_phonon_energy_meV": 57, "huang_rhys_factor": 10.5, "classical_barrier_to_nonradiative_capture_eV": 0.48, "emission_peak_if_radiative_eV": 1.07, "emission_width_at_300_K_eV": 0.48}}, "ground_state": {"method": "r²SCAN", "program": "our DFT code", "energy_above_hull_meV_per_atom": 6, "magnetic_order": "none"}, "notes_on_the_results": {"notes": ["Aligned by the mean electrostatic potential, HSE06's valence-band top lies 0.46 eV below r²SCAN's, and its conduction-band bottom 0.25 eV above r²SCAN's, whose gap is 2.45 eV with the supercell's settings. These values leave out spin–orbit coupling, which hardly changes the ground state's gap. Unless it is said below, a deep level stays put while those edges move, so its depth changes by that edge's shift.", "The level (0/−2) takes more than one electron at once, but there the charge −1 lies 0.03 eV higher, so near that a negative U isn't shown.", "At a charge of +4, it has 5 N at 2.08 to 2.28 Å and 1 O at 2.19 Å. At a charge of +3, with one unpaired electron and 66% of the atoms' spin on two Hf, it has 5 N at 2.08 to 2.32 Å and 1 O at 2.17 Å. At a charge of +2, it has 5 N at 2.08 to 2.35 Å and 1 O at 2.16 Å. At a charge of +1, with one unpaired electron and 51% of the atoms' spin on two Hf, it has 5 N at 2.08 to 2.39 Å and 1 O at 2.23 Å. At a charge of 0, with two unpaired electrons and 51% of the atoms' spin on two Hf, it has 5 N at 2.19 to 2.30 Å, 1 O at 2.24 Å and 1 Hf at 2.65 Å.", "These energies put the crystal 3 meV per atom above its competing phases of other formulas, which is within the functional's error, so it is taken as level with them, which narrows the chemical potentials' range or fixes them. From its element at 0 K, whatever else that would form, it costs 2.37 eV less.", "At a charge of +3 the defect can capture a hole from the valence-band top, which frees 1.66 eV. The atoms then move, by 2.6 amu^½ Å in mass-weighted distance, and give 0.60 eV to phonons, so the emission peaks at 1.07 eV. Of that relaxation, 0.16 eV is the correction for the cell's size, mostly for the ions' polarisation beyond it. The motion and its forces are only those within the cell. By the forces that set off that motion, the phonons' mean energy is 57 meV, and so the Huang–Rhys factor is 10. That makes the band 0.43 eV wide at half its height in the cold, and 0.48 eV at 300 K. The two states' parabolas cross 0.48 eV up, which is the classical barrier to capture without light. Any error in HSE06's gap passes into these energies. Stiff modes rule the phonons' mean energy, so the Huang–Rhys factor is a lower bound. This isn't the light of a transition within Hf's own d or f shells, which wasn't calculated. The hole is taken from its band's edge, though by this method it first traps itself in this crystal, by perhaps 0.25 eV, which would lower the zero-phonon line by as much. In our tests in GaN, this method's emission peaks were 0.15 to 0.9 eV too low.", "Where Hf has a partly filled d or f shell, its levels are less sure, since r²SCAN misplaces such a shell. The spin isn't settled, since with no unpaired electrons the charge of 0 lies only about 0.11 eV higher than with two. That near the conduction-band bottom, and at so high a charge, (0/−2), (−2/−3) and (−3/−4) may not lie in the gap at all, given the error of the correction for the cell's size.", "N₂ and O₂ are taken as no richer than at 1000 K and 1 bar, and all else is at 0 K. With the Fermi level less than 0.50 eV above the valence-band top its energy is below zero, so it would form until it had pushed the Fermi level back.", "The size correction reaches 1.8 eV, so the energy at a charge of +4 is less sure. The level (0/−2) lies inside r²SCAN's own conduction band, and would leave the gap if it moved with that edge to HSE06's. The level (−2/−3) lies inside r²SCAN's own conduction band, and would leave the gap if it moved with that edge to HSE06's. The level (−3/−4) lies inside r²SCAN's own conduction band, and would leave the gap if it moved with that edge to HSE06's. The charges +1 and −3 are stable by 0.06 eV at most, which is within this method's error, so they may not all be stable. Its structure at a charge of −2, −3 and −4 isn't described here, and may differ by bonds that are broken or made. Each charge's spin was chosen at a k-point that splits degenerate levels, and in PBEsol unless another came close there, so a higher one may be the true one. Only its likeliest places were calculated, so a lower one may have been missed. Only the nearest neighbours are listed, so longer bonds may be left out. HSE06 often makes so wide a gap too narrow, by a few tenths of an eV or, in the widest, by over 2 eV, so levels may lie further from one edge or both than is given, and one just inside the true gap may be missed. The edges' error also passes into the formation energies of charged states, and of those with a shallow or localised carrier.", "The remaining notes are on the crystal's structure and ground state.", "The crystal lies 6 meV per atom above another structure of this formula, one from the Materials Project in space group P1 too but with its atoms arranged differently."], "on_the_method": {"known_error": "This sort of defect wasn't checked systematically, but donors' levels deeper than 0.1 eV were 0.4 eV from measured ones on average, and anion vacancies' 0.6 eV; formation energies were 0.5 eV off for Schottky and Frenkel pairs, nearly all in halides, and a like calculation of neutral oxygen vacancies was 0.8 eV off."}}, "run_times": {"this_property": ["Our DFT code, r²SCAN single point (40 atoms, 3×3×3 k-mesh): 17 s on 16 vCPUs (AMD EPYC).", "Our DFT code, HSE06 single point with band energies (40 atoms, 3×3×3 k-mesh, bands at 3 k-points): 11 min on 32 vCPUs (Intel Xeon).", "Our DFT code, r²SCAN single point with band energies (40 atoms, 48 k-points, bands at 4 k-points): 1.7 min on 16 vCPUs (Intel Xeon).", "Our DFT code, r²SCAN DFPT Γ-point phonons, permittivity and Born charges with their ground state (40 atoms, 3×3×3 k-mesh, further k-points of its own for the field's response): 9.5 min on 16 vCPUs (AMD EPYC).", "pydefect, finite-size charge corrections, 32 runs: 1 to 3 s each on 4 vCPUs, summing to 73 s.", "Its runs, timed or not, include those on the perfect crystal, and any on an element, but not those behind its hull of competing phases."]}}